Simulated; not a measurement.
{"formula": "Rh2IrS6", "space_group": "C2/m", "property": "Mössbauer parameters", "of": {"nucleus": "193Ir"}, "method": {"name": "r²SCAN", "program": "dft", "known_error": "These runs use's own PAW data, which differ from the ground state's."}, "notes": ["Spin–orbit coupling is left out, which can move the gradients at and beside Ir. In our tests it moved some heavy elements' by next to nothing, and Bi's in Bi₂Se₃ by over half.", "Where the asymmetry is near 1, the signs and Vzz's axis say little."], "values": {"sites": {"Ir": {"isomer_shift_mm_per_s": -0.44, "quadrupole_splitting_mm_per_s": -2.34, "Vzz_1e21_V_per_m2": -13.6, "asymmetry": 0.84, "Vzz_axis": "towards a neighbouring S"}}}, "structure": {"cell": {"a": 17.717, "b": 3.557, "c": 4.673, "beta": 90.18}, "sites": [["Rh", "4i", 0.3403, 0, 0.5124], ["Ir", "2a", 0, 0, 0], ["S", "4i", 0.1222, 0, 0.1973], ["S", "4i", 0.2191, 0, 0.7413], ["S", "4i", 0.4594, 0, 0.2978]], "relaxed_in": "r²SCAN", "starting_structure": "a calculated one from the Open Quantum Materials Database"}, "ground_state": {"method": "r²SCAN", "program": "dft", "energy_above_hull_meV_per_atom": 43, "magnetic_order": "none"}, "notes_on_the_results": {"notes": ["The parameters are for atoms at rest. Velocities are for the γ ray of 73 keV. The splitting has the sign of eQVzz, for the ground level's tabulated quadrupole moment Q of +751 mb (Stone, IAEA, INDC(NDS)-0833, 2021).", "By Löwdin's projections in the DFT code, Ir's d orbitals hold 7.80 electrons, and dxy + dx²−y² − (dxz + dyz)/2 − dz² is −0.01, with z along the axis of Vzz. These counts move charge from anions to cations, so they compare only between sites with like neighbours, and to about 0.03 electron. A positive imbalance makes Vzz more positive, but uneven p orbitals, which aren't counted, often outweigh it.", "The isomer shift is against Ir metal, from the density at the nucleus by a straight line that is fitted to the measured shifts of 7 sites. So few sites make the known error itself unsure, and five of them are complex ions, which we calculated in salts of our own choice."]}, "run_times": {"this_property": ["r²SCAN single point with electric field gradients (9 atoms, 2,750 k-points): 35 s on 16 vCPUs (Intel Xeon).", "r²SCAN single point with electric field gradients on a coarser k-mesh as a check (9 atoms, 1,260 k-points): 86 s on 4 vCPUs (Intel Xeon).", "r²SCAN single point (9 atoms, 560 k-points): 18 s on 16 vCPUs (Intel Xeon).", "Together these used 20 vCPU-minutes."]}}